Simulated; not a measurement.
{"material": "AuZn on AlN(000-1)", "family": "contacts to nitride semiconductors", "design": {"semiconductor": "AlN", "face": "(000-1)", "contact": "AuZn"}, "name": "AuZn on AlN(000-1)", "semiconductor": "AlN", "semiconductor_face": "(000-1)", "contact": "AuZn", "contact_structure": "relaxed from COD 1510322", "contact_space_group": "Pm-3m", "spin": "none, so any magnetic order is left out", "terminating_element": null, "segregated_element": null, "method": "Periodic cells of alternating semiconductor and contact, each with two interfaces and its own orientation of the contact, which takes the strain. The learned potential PET-MAD chose each cell's endings and arrangement. Our DFT code then relaxed all but the semiconductor's middle in r²SCAN (PAW, 480 eV). A barrier joins r²SCAN's Fermi level to the bulk's HSE06 band edges through the electrostatic potential in that middle, with spin–orbit coupling in the valence edge. It is the named face's, and the interface energy is the mean of that face's and the opposite one's. The interface energy is against the bulk semiconductor and the strained contact, whose strain energy is the learned potential's, at the chemical potentials given, which are in the middle of any range that is left free, and against the pure element for any added atoms. That with no reservoir has each cell at the potentials that favour it least, of those that the two crystals allow. A relaxation has settled once its forces are under 0.12 eV/Å and the next step promises under 0.03 eV, or once they are under 0.35 eV/Å and two steps have gained under 0.03 eV.", "check_against_measurements": {"summary": "This method failed its comparison with measurements on such contacts. Against published electron barriers of 13 contacts on GaN and AlN, it was 1.16 eV off (root mean square), though studies of n-type and p-type layers differ by more than that among themselves. Within one study, the difference between two contacts was 1.00 eV off, which is worse than the 0.42 eV of predicting none. AlGaN₂, BN, most compounds and interface energies are unchecked. That comparison came before the search was made to favour stoichiometric faces, and a rerun of most of its cases was still worse than predicting none. The calculated gaps of GaN and AlN are 3.15 and 5.61 eV, against a measured 3.43 (Liu et al., MRS Proceedings) and 6.02 (Physical Review B 82, 075208, 2010). So these values are this method's, and aren't known to be a real contact's.", "properties": {}}, "notes": ["on this polar face the barrier is rough, as the potential's slope in the semiconductor's middle is followed in a straight line to the face", "every interface is clean and at 0 K; the search lets the outer 3 to 4 Å of each crystal mix, which for a reactive metal can take up most or all of the contact, as that may be only 11 Å thick", "the search is short and can miss the lowest arrangement, and the barriers have no image lowering or band bending", "the k-mesh is shifted to leave out the zone's centre, so states at a band's very edge aren't sampled; a negative barrier means that the Fermi level lies in the band, and its size is rough", "VASP supplied the band edges' small steps from the k-mesh to the true extrema, and the spin–orbit shift", "in choosing the cells, any more or less N than a stoichiometric face has was priced at whichever end of the semiconductor's range of chemical potentials favours it least", "the search could add or remove outer atoms, so the element that meets the contact needn't be the one that usually ends this face"], "caution": "Some of these results are doubtful; see the notes after them.", "electron_barrier_eV": 3.25, "hole_barrier_eV": 2.36, "hse06_band_gap_eV": 5.61, "interface_energy_J_per_m2": 1.34, "interface_energy_with_no_reservoir_J_per_m2": 1.38, "values_are": "means over the cells", "cells_without_a_result": 0, "barrier_standard_error_eV": 0.19, "barrier_standard_error_is": "from these cells' scatter", "chemical_potentials_against_the_elements_eV": {"Al": -1.63, "N": -1.63, "Au": -0.22, "Zn": -0.22}, "cells": [{"contact_face": "(111)", "contact_strains_percent": [4.6, 4.6], "area_angstrom2": 75.2, "formula": "Al81Au26N81Zn28", "electron_barrier_eV": 3.44, "hole_barrier_eV": 2.16, "interface_energy_J_per_m2": 1.4, "rough_electron_barrier_at_the_opposite_face_eV": 2.06, "k_mesh": [4, 4, 1], "largest_force_eV_per_angstrom": 0.113, "relaxation_settled": true, "thickest_mixed_layer_angstrom": 0.0, "contact_atoms": 54, "contact_atoms_over_3.6_angstrom_from_the_semiconductors": 33, "structure_from_the_learned_potential": {"lattice_angstrom": [[9.318, 0.0, 0.0], [4.659, 8.069, 0.0], [-2.856, -0.971, 34.588]], "species": ["Zn", "Zn", "Zn", "Zn", "Zn", "Zn", "Zn", "Zn", "Au", "Zn", "Au", "Au", "Au", "Au", "Au", "Au", "Al", "Al", "Al", "Al", "Al", "Al", "Al", "Al", "Al", "N", "N", "N", "N", "N", "N", "N", "N", "N", "Al", "Al", "Al", "Al", "Al", "Al", "Al", "Al", "Al", "N", "N", "N", "N", "N", "N", "N", "N", "N", "Al", "Al", "Al", "Al", "Al", "Al", "Al", "Al", "Al", "N", "N", "N", "N", "N", "N", "N", "N", "N", "Al", "Al", "Al", "Al", "Al", "Al", "Al", "Al", "Al", "N", "N", "N", "N", "N", "N", "N", "N", "N", "Al", "Al", "Al", "Al", "Al", "Al", "Al", "Al", "Al", "N", "N", "N", "N", "N", "N", "N", "N", "N", "Al", "Al", "Al", "Al", "Al", "Al", "Al", "Al", "Al", "N", "N", "N", "N", "N", "N", "N", "N", "N", "Al", "Al", "Al", "Al", "Al", "Al", "Al", "Al", "Al", "N", "N", "N", "N", "N", "N", "N", "N", "N", "Al", "Al", "Al", "Al", "Al", "Al", "Al", "Al", "Al", "N", "N", "N", "N", "N", "N", "N", "N", "N", "Al", "Al", "Al", "Al", "Al", "Al", "Al", "Al", "Al", "N", "N", "N", "N", "N", "N", "N", "N", "N", "Zn", "Zn", "Zn", "Zn", "Zn", "Zn", "Zn", "Au", "Au", "Au", "Au", "Au", "Au", "Au", "Zn", "Zn", "Zn", "Zn", "Au", "Au", "Au", "Au", "Zn", "Zn", "Zn", "Zn", "Au", "Au", "Au", "Au", "Zn", "Zn", "Zn", "Zn", "Au", "Au", "Au", "Au"], "cartesian_positions_angstrom": [[13.327, 7.101, -15.329], [8.7, 7.101, -15.36], [6.39, 3.068, -15.121], [11.075, 3.018, -15.012], [3.257, 5.501, -13.034], [0.962, 1.496, -13.038], [8.03, 5.497, -13.027], [5.658, 1.464, -12.968], [7.829, 8.135, -12.866], [5.666, 6.897, -13.23], [7.904, 2.788, -12.833], [3.446, 2.786, -12.611], [10.326, 4.155, -12.528], [5.661, 4.456, -12.602], [10.291, 6.94, -12.6], [12.818, 8.085, -12.57], [3.114, 0.003, -10.301], [9.37, 5.372, -10.29], [10.89, 2.742, -10.283], [4.641, 2.7, -10.263], [10.878, 8.045, -10.253], [6.2, 5.342, -10.257], [9.282, 0.008, -10.245], [12.42, 5.375, -10.163], [7.763, 2.685, -10.241], [7.773, 6.257, -9.748], [1.543, 0.916, -9.746], [4.666, 0.897, -9.696], [4.67, 6.283, -9.678], [9.314, 3.584, -9.653], [6.207, 3.561, -9.651], [3.113, 3.595, -9.613], [10.883, 6.274, -9.612], [7.745, 0.904, -9.64], [7.769, 6.27, -7.774], [4.661, 0.897, -7.752], [1.551, 0.904, -7.77], [9.317, 3.587, -7.728], [4.667, 6.28, -7.729], [3.108, 3.584, -7.699], [6.211, 3.577, -7.725], [10.869, 6.279, -7.7], [7.757, 0.901, -7.718], [7.76, 8.066, -7.216], [6.22, 5.379, -7.196], [0.006, 0.006, -7.193], [1.551, 2.683, -7.178], [9.31, 5.381, -7.178], [4.66, 2.681, -7.169], [6.206, 0.004, -7.167], [3.116, 5.385, -7.168], [7.766, 2.691, -7.166], [0.005, 0.002, -5.264], [10.87, 2.686, -5.258], [12.428, 5.381, -5.25], [7.763, 8.067, -5.277], [4.661, 2.685, -5.254], [6.217, 5.381, -5.266], [10.868, 8.072, -5.253], [7.766, 2.691, -5.254], [9.313, 5.38, -5.259], [7.768, 0.895, -4.692], [9.319, 3.586, -4.69], [10.87, 6.275, -4.693], [1.555, 0.894, -4.694], [3.106, 3.585, -4.693], [4.663, 6.277, -4.695], [4.653, 0.892, -4.691], [6.211, 3.588, -4.692], [7.763, 6.279, -4.694], [7.765, 0.897, -2.781], [9.318, 3.586, -2.781], [10.871, 6.276, -2.781], [1.553, 0.897, -2.781], [3.106, 3.586, -2.781], [4.659, 6.276, -2.781], [4.659, 0.897, -2.781], [6.212, 3.586, -2.781], [7.765, 6.276, -2.781], [0.0, 0.0, -2.193], [10.871, 2.69, -2.193], [12.424, 5.38, -2.193], [7.765, 8.069, -2.193], [4.659, 2.69, -2.193], [6.212, 5.38, -2.193], [10.871, 8.069, -2.193], [7.765, 2.69, -2.193], [9.318, 5.38, -2.193], [0.0, 0.0, -0.294], [10.871, 2.69, -0.294], [12.424, 5.38, -0.294], [7.765, 8.069, -0.294], [4.659, 2.69, -0.294], [6.212, 5.38, -0.294], [10.871, 8.069, -0.294], [7.765, 2.69, -0.294], [9.318, 5.38, -0.294], [7.765, 0.897, 0.294], [9.318, 3.586, 0.294], [10.871, 6.276, 0.294], [1.553, 0.897, 0.294], [3.106, 3.586, 0.294], [4.659, 6.276, 0.294], [4.659, 0.897, 0.294], [6.212, 3.586, 0.294], [7.765, 6.276, 0.294], [7.765, 0.897, 2.193], [9.318, 3.586, 2.193], [10.871, 6.276, 2.193], [1.553, 0.897, 2.193], [3.106, 3.586, 2.193], [4.659, 6.276, 2.193], [4.659, 0.897, 2.193], [6.212, 3.586, 2.193], [7.765, 6.276, 2.193], [0.0, 0.0, 2.781], [10.871, 2.69, 2.781], [12.424, 5.38, 2.781], [7.765, 8.069, 2.781], [4.659, 2.69, 2.781], [6.212, 5.38, 2.781], [10.871, 8.069, 2.781], [7.765, 2.69, 2.781], [9.318, 5.38, 2.781], [0.002, 0.0, 4.681], [10.872, 2.69, 4.684], [12.425, 5.379, 4.683], [7.766, 8.07, 4.68], [4.661, 2.689, 4.683], [6.213, 5.381, 4.679], [10.872, 8.068, 4.681], [7.765, 2.689, 4.683], [9.317, 5.381, 4.682], [7.765, 0.893, 5.275], [9.317, 3.588, 5.272], [10.869, 6.276, 5.273], [1.555, 0.894, 5.276], [3.108, 3.586, 5.27], [4.661, 6.277, 5.273], [4.659, 0.893, 5.277], [6.213, 3.59, 5.272], [7.763, 6.279, 5.276], [6.214, 3.591, 7.169], [4.663, 6.28, 7.17], [7.76, 6.285, 7.174], [1.555, 0.896, 7.175], [4.661, 0.891, 7.177], [3.112, 3.585, 7.17], [7.766, 0.89, 7.174], [10.866, 6.275, 7.171], [9.314, 3.589, 7.171], [7.761, 2.684, 7.749], [4.668, 2.683, 7.752], [10.872, 8.062, 7.778], [4.664, 8.067, 7.778], [6.214, 5.387, 7.782], [7.764, 8.071, 7.796], [12.427, 5.385, 7.75], [9.306, 5.387, 7.767], [1.553, 2.691, 7.745], [7.763, 2.681, 9.639], [4.671, 2.685, 9.645], [6.214, 5.39, 9.68], [7.763, 8.081, 9.702], [4.668, 8.067, 9.676], [6.218, -0.018, 9.678], [3.114, 5.372, 9.64], [9.292, 5.383, 9.665], [1.558, 2.703, 9.637], [7.77, 0.89, 10.229], [4.678, 0.892, 10.258], [6.221, 3.588, 10.217], [3.121, 3.58, 10.159], [9.308, 3.58, 10.163], [4.651, 6.274, 10.264], [7.755, 6.294, 10.313], [10.864, 6.25, 10.231], [1.545, 0.921, 10.26], [4.671, 1.026, 12.192], [7.815, 0.998, 12.162], [6.246, 3.594, 12.151], [4.545, 6.146, 12.217], [7.73, 6.333, 12.292], [10.853, 5.889, 12.117], [1.465, 1.282, 12.179], [9.222, 3.564, 12.356], [3.339, 3.523, 12.364], [6.325, 1.87, 14.027], [12.08, 7.245, 13.921], [3.017, 0.5, 14.038], [6.147, 5.251, 14.107], [10.94, 4.497, 14.346], [8.282, 3.742, 14.647], [9.51, 6.787, 14.346], [4.123, 3.274, 14.714], [5.234, 7.714, 14.203], [3.525, 5.639, 16.178], [0.855, 1.932, 15.385], [7.982, 5.912, 16.352], [5.576, 1.966, 16.683], [5.797, 4.58, 16.782], [3.401, 0.425, 16.728], [10.251, 4.622, 16.87], [7.972, 0.602, 16.238], [10.532, 7.236, 16.81], [8.157, 3.067, 17.144], [5.599, 7.458, 16.869], [2.945, 2.952, 17.033], [3.54, 4.81, 18.833], [1.199, 0.806, 19.102], [8.155, 4.825, 19.178], [5.84, 0.761, 19.111], [3.498, -0.593, 19.256], [5.866, 3.446, 19.242], [8.151, -0.584, 19.018], [10.486, 3.437, 19.277]]}, "structure_relaxed_in_r2scan": {"lattice_angstrom": [[9.318, 0.0, 0.0], [4.659, 8.069, 0.0], [-2.887, -1.057, 34.459]], "species": ["Zn", "Zn", "Zn", "Zn", "Zn", "Zn", "Zn", "Zn", "Au", "Zn", "Au", "Au", "Au", "Au", "Au", "Au", "Al", "Al", "Al", "Al", "Al", "Al", "Al", "Al", "Al", "N", "N", "N", "N", "N", "N", "N", "N", "N", "Al", "Al", "Al", "Al", "Al", "Al", "Al", "Al", "Al", "N", "N", "N", "N", "N", "N", "N", "N", "N", "Al", "Al", "Al", "Al", "Al", "Al", "Al", "Al", "Al", "N", "N", "N", "N", "N", "N", "N", "N", "N", "Al", "Al", "Al", "Al", "Al", "Al", "Al", "Al", "Al", "N", "N", "N", "N", "N", "N", "N", "N", "N", "Al", "Al", "Al", "Al", "Al", "Al", "Al", "Al", "Al", "N", "N", "N", "N", "N", "N", "N", "N", "N", "Al", "Al", "Al", "Al", "Al", "Al", "Al", "Al", "Al", "N", "N", "N", "N", "N", "N", "N", "N", "N", "Al", "Al", "Al", "Al", "Al", "Al", "Al", "Al", "Al", "N", "N", "N", "N", "N", "N", "N", "N", "N", "Al", "Al", "Al", "Al", "Al", "Al", "Al", "Al", "Al", "N", "N", "N", "N", "N", "N", "N", "N", "N", "Al", "Al", "Al", "Al", "Al", "Al", "Al", "Al", "Al", "N", "N", "N", "N", "N", "N", "N", "N", "N", "Zn", "Zn", "Zn", "Zn", "Zn", "Zn", "Zn", "Au", "Au", "Au", "Au", "Au", "Au", "Au", "Zn", "Zn", "Zn", "Zn", "Au", "Au", "Au", "Au", "Zn", "Zn", "Zn", "Zn", "Au", "Au", "Au", "Au", "Zn", "Zn", "Zn", "Zn", "Au", "Au", "Au", "Au"], "cartesian_positions_angstrom": [[13.526, 7.153, -15.31], [8.892, 7.175, -15.398], [6.565, 3.123, -15.181], [11.25, 3.076, -15.009], [3.53, 5.636, -12.969], [1.24, 1.643, -12.951], [8.326, 5.64, -12.969], [5.94, 1.525, -12.981], [8.091, 8.249, -12.787], [5.909, 7.083, -13.196], [8.112, 2.95, -12.822], [3.787, 2.894, -12.68], [10.623, 4.246, -12.432], [5.933, 4.648, -12.722], [10.564, 7.034, -12.608], [13.063, 8.264, -12.684], [3.086, -0.009, -10.298], [9.342, 5.344, -10.266], [10.833, 2.738, -10.241], [4.598, 2.672, -10.255], [10.831, 8.026, -10.24], [6.168, 5.328, -10.294], [9.249, -0.008, -10.278], [12.352, 5.338, -10.232], [7.734, 2.676, -10.28], [7.74, 6.245, -9.737], [1.509, 0.899, -9.735], [4.63, 0.879, -9.665], [4.619, 6.256, -9.71], [9.263, 3.568, -9.614], [6.17, 3.544, -9.669], [3.076, 3.572, -9.599], [10.849, 6.256, -9.589], [7.71, 0.888, -9.655], [7.744, 6.258, -7.792], [4.637, 0.884, -7.754], [1.525, 0.891, -7.787], [9.285, 3.574, -7.724], [4.635, 6.263, -7.774], [3.085, 3.574, -7.711], [6.187, 3.565, -7.757], [10.849, 6.264, -7.707], [7.734, 0.889, -7.747], [7.734, 8.053, -7.205], [6.191, 5.368, -7.199], [-0.02, -0.012, -7.196], [1.527, 2.671, -7.167], [9.286, 5.372, -7.164], [4.64, 2.672, -7.162], [6.186, -0.006, -7.159], [3.095, 5.372, -7.157], [7.735, 2.676, -7.159], [-0.009, -0.007, -5.277], [10.857, 2.678, -5.261], [12.418, 5.376, -5.255], [7.748, 8.06, -5.282], [4.649, 2.681, -5.259], [6.201, 5.375, -5.279], [10.857, 8.066, -5.258], [7.749, 2.683, -5.259], [9.299, 5.376, -5.26], [7.757, 0.889, -4.687], [9.306, 3.581, -4.686], [10.859, 6.27, -4.687], [1.542, 0.887, -4.69], [3.094, 3.58, -4.687], [4.654, 6.273, -4.69], [4.642, 0.888, -4.688], [6.2, 3.585, -4.687], [7.75, 6.273, -4.69], [7.765, 0.897, -2.781], [9.318, 3.586, -2.781], [10.871, 6.276, -2.781], [1.553, 0.897, -2.781], [3.106, 3.586, -2.781], [4.659, 6.276, -2.781], [4.659, 0.897, -2.781], [6.212, 3.586, -2.781], [7.765, 6.276, -2.781], [0.0, 0.0, -2.193], [10.871, 2.69, -2.193], [12.424, 5.38, -2.193], [7.765, 8.069, -2.193], [4.659, 2.69, -2.193], [6.212, 5.38, -2.193], [10.871, 8.069, -2.193], [7.765, 2.69, -2.193], [9.318, 5.38, -2.193], [0.0, 0.0, -0.294], [10.871, 2.69, -0.294], [12.424, 5.38, -0.294], [7.765, 8.069, -0.294], [4.659, 2.69, -0.294], [6.212, 5.38, -0.294], [10.871, 8.069, -0.294], [7.765, 2.69, -0.294], [9.318, 5.38, -0.294], [7.765, 0.897, 0.294], [9.318, 3.586, 0.294], [10.871, 6.276, 0.294], [1.553, 0.897, 0.294], [3.106, 3.586, 0.294], [4.659, 6.276, 0.294], [4.659, 0.897, 0.294], [6.212, 3.586, 0.294], [7.765, 6.276, 0.294], [7.765, 0.897, 2.193], [9.318, 3.586, 2.193], [10.871, 6.276, 2.193], [1.553, 0.897, 2.193], [3.106, 3.586, 2.193], [4.659, 6.276, 2.193], [4.659, 0.897, 2.193], [6.212, 3.586, 2.193], [7.765, 6.276, 2.193], [0.0, 0.0, 2.781], [10.871, 2.69, 2.781], [12.424, 5.38, 2.781], [7.765, 8.069, 2.781], [4.659, 2.69, 2.781], [6.212, 5.38, 2.781], [10.871, 8.069, 2.781], [7.765, 2.69, 2.781], [9.318, 5.38, 2.781], [-0.002, -0.0, 4.683], [10.868, 2.69, 4.687], [12.422, 5.38, 4.685], [7.762, 8.07, 4.682], [4.658, 2.688, 4.686], [6.209, 5.381, 4.681], [10.868, 8.068, 4.683], [7.762, 2.688, 4.686], [9.313, 5.381, 4.684], [7.762, 0.892, 5.272], [9.313, 3.588, 5.262], [10.867, 6.277, 5.266], [1.55, 0.893, 5.269], [3.106, 3.587, 5.264], [4.658, 6.278, 5.268], [4.656, 0.892, 5.272], [6.21, 3.59, 5.264], [7.758, 6.279, 5.268], [6.209, 3.59, 7.165], [4.657, 6.28, 7.171], [7.751, 6.285, 7.17], [1.546, 0.893, 7.173], [4.657, 0.888, 7.178], [3.107, 3.585, 7.168], [7.759, 0.888, 7.179], [10.863, 6.278, 7.169], [9.307, 3.587, 7.165], [7.754, 2.684, 7.736], [4.665, 2.682, 7.737], [10.866, 8.062, 7.779], [4.657, 8.066, 7.776], [6.206, 5.384, 7.771], [7.756, 8.072, 7.78], [12.42, 5.386, 7.739], [9.301, 5.387, 7.74], [1.547, 2.69, 7.722], [7.756, 2.684, 9.637], [4.665, 2.686, 9.638], [6.198, 5.386, 9.683], [7.747, 8.082, 9.696], [4.654, 8.068, 9.692], [6.208, -0.017, 9.697], [3.101, 5.373, 9.638], [9.285, 5.382, 9.638], [1.544, 2.703, 9.619], [7.76, 0.897, 10.233], [4.658, 0.893, 10.241], [6.211, 3.587, 10.214], [3.109, 3.576, 10.116], [9.304, 3.587, 10.128], [4.636, 6.27, 10.264], [7.748, 6.289, 10.274], [10.852, 6.245, 10.219], [1.536, 0.929, 10.245], [4.568, 1.094, 12.166], [7.842, 1.069, 12.176], [6.278, 3.592, 12.166], [4.522, 6.083, 12.218], [7.84, 6.258, 12.239], [10.752, 5.83, 12.101], [1.448, 1.343, 12.166], [9.131, 3.546, 12.323], [3.327, 3.562, 12.298], [6.2, 1.799, 13.985], [12.0, 7.235, 13.864], [2.945, 0.38, 13.98], [6.198, 5.352, 14.063], [10.986, 4.448, 14.302], [8.244, 3.69, 14.62], [9.464, 6.696, 14.258], [4.237, 3.485, 14.629], [5.123, 7.809, 14.085], [3.496, 5.729, 16.174], [0.859, 1.956, 15.38], [7.966, 5.929, 16.304], [5.608, 1.952, 16.639], [5.763, 4.596, 16.7], [3.419, 0.464, 16.623], [10.274, 4.627, 16.816], [7.959, 0.658, 16.183], [10.504, 7.237, 16.705], [8.155, 3.138, 17.107], [5.623, 7.499, 16.727], [3.029, 2.997, 16.874], [3.665, 4.792, 18.824], [1.342, 0.727, 19.097], [8.305, 4.79, 19.255], [6.013, 0.754, 19.067], [3.681, -0.621, 19.086], [5.997, 3.46, 19.155], [8.292, -0.594, 18.941], [10.643, 3.389, 19.159]]}}, {"contact_face": "(111)", "contact_strains_percent": [6.6, 6.6], "area_angstrom2": 58.5, "formula": "Al63Au21N63Zn22", "electron_barrier_eV": 3.06, "hole_barrier_eV": 2.55, "interface_energy_J_per_m2": 1.28, "rough_electron_barrier_at_the_opposite_face_eV": 2.21, "k_mesh": [4, 4, 1], "largest_force_eV_per_angstrom": 0.094, "relaxation_settled": true, "thickest_mixed_layer_angstrom": 0.0, "contact_atoms": 43, "contact_atoms_over_3.6_angstrom_from_the_semiconductors": 27, "structure_from_the_learned_potential": {"lattice_angstrom": [[6.212, 5.38, 0.0], [-7.765, 2.69, 0.0], [-3.627, -3.071, 34.603]], "species": ["Zn", "Zn", "Zn", "Zn", "Zn", "Zn", "Au", "Au", "Au", "Au", "Au", "Au", "Al", "Al", "Al", "Al", "Al", "Al", "Al", "N", "N", "N", "N", "N", "N", "N", "Al", "Al", "Al", "Al", "Al", "Al", "Al", "N", "N", "N", "N", "N", "N", "N", "Al", "Al", "Al", "Al", "Al", "Al", "Al", "N", "N", "N", "N", "N", "N", "N", "Al", "Al", "Al", "Al", "Al", "Al", "Al", "N", "N", "N", "N", "N", "N", "N", "Al", "Al", "Al", "Al", "Al", "Al", "Al", "N", "N", "N", "N", "N", "N", "N", "Al", "Al", "Al", "Al", "Al", "Al", "Al", "N", "N", "N", "N", "N", "N", "N", "Al", "Al", "Al", "Al", "Al", "Al", "Al", "N", "N", "N", "N", "N", "N", "N", "Al", "Al", "Al", "Al", "Al", "Al", "Al", "N", "N", "N", "N", "N", "N", "N", "Al", "Al", "Al", "Al", "Al", "Al", "Al", "N", "N", "N", "N", "N", "N", "N", "Zn", "Zn", "Zn", "Zn", "Zn", "Au", "Au", "Au", "Au", "Zn", "Zn", "Au", "Au", "Zn", "Zn", "Zn", "Au", "Au", "Au", "Zn", "Zn", "Zn", "Au", "Au", "Au", "Zn", "Zn", "Zn", "Au", "Au", "Au"], "cartesian_positions_angstrom": [[-2.644, 1.372, -15.106], [-1.139, 5.847, -15.31], [2.004, 2.29, -15.268], [0.11, 4.66, -13.06], [-4.562, 3.814, -13.052], [4.752, 5.533, -12.926], [-1.804, 2.89, -12.876], [-2.635, 5.521, -12.764], [0.741, 1.886, -12.68], [2.215, 6.671, -12.568], [2.595, 3.932, -12.586], [-0.467, 7.192, -12.5], [-1.545, 2.693, -10.31], [-4.66, 2.642, -10.254], [1.551, 2.698, -10.291], [-7.721, 2.688, -10.247], [-3.105, 5.383, -10.227], [3.086, 5.362, -10.268], [-0.018, 5.44, -10.238], [-1.544, 0.884, -9.729], [-0.003, 3.621, -9.716], [-3.112, 3.573, -9.702], [-6.182, 3.595, -9.656], [-1.57, 6.286, -9.62], [3.106, 3.577, -9.648], [1.552, 6.254, -9.618], [-1.549, 0.894, -7.764], [-3.11, 3.581, -7.751], [-0.002, 3.593, -7.76], [-6.204, 3.594, -7.73], [-1.558, 6.278, -7.706], [3.104, 3.585, -7.726], [1.555, 6.27, -7.704], [-1.552, 2.687, -7.205], [0.002, 0.008, -7.183], [-3.11, 5.369, -7.176], [1.545, 2.698, -7.18], [3.12, 5.38, -7.178], [-0.004, 5.374, -7.17], [-4.656, 2.69, -7.173], [-4.656, 2.691, -5.257], [-3.107, 5.375, -5.258], [-1.552, 2.689, -5.273], [-0.0, 5.375, -5.254], [0.001, 0.004, -5.261], [1.549, 2.692, -5.261], [3.113, 5.381, -5.259], [-6.211, 3.587, -4.691], [3.105, 3.586, -4.692], [-3.103, 3.583, -4.69], [-1.555, 6.277, -4.694], [-1.55, 0.9, -4.691], [-0.005, 3.583, -4.69], [1.554, 6.274, -4.692], [-6.212, 3.586, -2.781], [3.106, 3.586, -2.781], [-3.106, 3.586, -2.781], [-1.553, 6.276, -2.781], [-1.553, 0.897, -2.781], [0.0, 3.586, -2.781], [1.553, 6.276, -2.781], [-4.659, 2.69, -2.193], [-3.106, 5.38, -2.193], [-1.553, 2.69, -2.193], [0.0, 5.38, -2.193], [0.0, 0.0, -2.193], [1.553, 2.69, -2.193], [3.106, 5.38, -2.193], [-4.659, 2.69, -0.294], [-3.106, 5.38, -0.294], [-1.553, 2.69, -0.294], [0.0, 5.38, -0.294], [0.0, 0.0, -0.294], [1.553, 2.69, -0.294], [3.106, 5.38, -0.294], [-6.212, 3.586, 0.294], [3.106, 3.586, 0.294], [-3.106, 3.586, 0.294], [-1.553, 6.276, 0.294], [-1.553, 0.897, 0.294], [0.0, 3.586, 0.294], [1.553, 6.276, 0.294], [-6.212, 3.586, 2.193], [3.106, 3.586, 2.193], [-3.106, 3.586, 2.193], [-1.553, 6.276, 2.193], [-1.553, 0.897, 2.193], [0.0, 3.586, 2.193], [1.553, 6.276, 2.193], [-4.659, 2.69, 2.781], [-3.106, 5.38, 2.781], [-1.553, 2.69, 2.781], [0.0, 5.38, 2.781], [0.0, 0.0, 2.781], [1.553, 2.69, 2.781], [3.106, 5.38, 2.781], [-4.658, 2.688, 4.68], [-3.106, 5.38, 4.679], [-1.551, 2.69, 4.68], [0.001, 5.378, 4.68], [0.001, 0.001, 4.684], [1.554, 2.689, 4.682], [3.108, 5.379, 4.678], [-6.208, 3.586, 5.276], [3.106, 3.588, 5.277], [-3.106, 3.586, 5.27], [-1.553, 6.273, 5.273], [-1.556, 0.896, 5.276], [0.001, 3.586, 5.275], [1.555, 6.273, 5.274], [1.556, 6.274, 7.168], [-1.556, 0.897, 7.172], [-6.207, 3.587, 7.174], [0.001, 3.588, 7.173], [-1.553, 6.272, 7.168], [3.102, 3.59, 7.174], [-3.105, 3.585, 7.163], [1.554, 2.692, 7.769], [0.005, 5.384, 7.77], [6.211, 5.375, 7.752], [-4.65, 2.683, 7.768], [3.104, 5.381, 7.788], [-3.112, 5.376, 7.77], [-1.556, 2.692, 7.764], [1.544, 2.69, 9.672], [0.003, 5.374, 9.664], [-7.758, 2.688, 9.635], [3.111, 5.386, 9.687], [-4.652, 2.685, 9.66], [-3.116, 5.372, 9.656], [-1.542, 2.697, 9.656], [-6.207, 3.576, 10.18], [-0.002, 3.594, 10.216], [3.103, 3.589, 10.252], [-1.565, 6.272, 10.213], [-3.104, 3.584, 10.258], [-1.537, 0.9, 10.228], [1.556, 6.277, 10.281], [2.98, 3.549, 12.167], [-3.09, 3.466, 12.194], [-1.598, 6.253, 12.119], [-1.236, 1.005, 12.128], [1.307, 6.364, 12.204], [-6.036, 3.582, 12.37], [-0.139, 3.585, 12.433], [-3.109, 7.268, 13.975], [-2.201, 2.138, 14.22], [0.404, 0.931, 14.552], [-2.634, 4.753, 14.56], [2.348, 2.83, 14.485], [-0.295, 6.294, 14.248], [-4.706, 2.908, 14.526], [2.261, 5.512, 14.563], [-0.103, 3.701, 14.929], [0.786, 5.407, 16.811], [-4.012, 4.456, 16.852], [-0.912, 1.064, 16.753], [1.207, 2.716, 17.045], [-3.455, 1.848, 16.815], [-1.908, 6.364, 16.666], [-6.12, 2.691, 16.904], [3.372, 4.493, 16.935], [-1.394, 3.774, 17.214], [2.009, 5.466, 19.2], [-2.73, 4.568, 19.42], [0.41, 0.982, 19.262], [2.495, 2.753, 19.411], [-2.193, 1.88, 19.306], [-0.654, 6.347, 19.231]]}, "structure_relaxed_in_r2scan": {"lattice_angstrom": [[6.212, 5.38, 0.0], [-7.765, 2.69, 0.0], [-3.775, -3.097, 34.573]], "species": ["Zn", "Zn", "Zn", "Zn", "Zn", "Zn", "Au", "Au", "Au", "Au", "Au", "Au", "Al", "Al", "Al", "Al", "Al", "Al", "Al", "N", "N", "N", "N", "N", "N", "N", "Al", "Al", "Al", "Al", "Al", "Al", "Al", "N", "N", "N", "N", "N", "N", "N", "Al", "Al", "Al", "Al", "Al", "Al", "Al", "N", "N", "N", "N", "N", "N", "N", "Al", "Al", "Al", "Al", "Al", "Al", "Al", "N", "N", "N", "N", "N", "N", "N", "Al", "Al", "Al", "Al", "Al", "Al", "Al", "N", "N", "N", "N", "N", "N", "N", "Al", "Al", "Al", "Al", "Al", "Al", "Al", "N", "N", "N", "N", "N", "N", "N", "Al", "Al", "Al", "Al", "Al", "Al", "Al", "N", "N", "N", "N", "N", "N", "N", "Al", "Al", "Al", "Al", "Al", "Al", "Al", "N", "N", "N", "N", "N", "N", "N", "Al", "Al", "Al", "Al", "Al", "Al", "Al", "N", "N", "N", "N", "N", "N", "N", "Zn", "Zn", "Zn", "Zn", "Zn", "Au", "Au", "Au", "Au", "Zn", "Zn", "Au", "Au", "Zn", "Zn", "Zn", "Au", "Au", "Au", "Zn", "Zn", "Zn", "Au", "Au", "Au", "Zn", "Zn", "Zn", "Au", "Au", "Au"], "cartesian_positions_angstrom": [[-2.529, 1.442, -15.211], [-1.026, 5.933, -15.336], [2.081, 2.34, -15.332], [0.096, 4.745, -13.02], [-4.55, 3.827, -13.024], [4.747, 5.6, -12.943], [-1.778, 2.942, -12.86], [-2.659, 5.578, -12.728], [0.774, 1.949, -12.707], [2.246, 6.724, -12.592], [2.587, 3.996, -12.591], [-0.465, 7.263, -12.525], [-1.555, 2.687, -10.326], [-4.658, 2.642, -10.268], [1.544, 2.696, -10.301], [-7.718, 2.672, -10.256], [-3.108, 5.379, -10.237], [3.073, 5.35, -10.279], [-0.027, 5.43, -10.243], [-1.547, 0.874, -9.733], [-0.013, 3.61, -9.704], [-3.115, 3.569, -9.688], [-6.183, 3.591, -9.655], [-1.572, 6.275, -9.608], [3.101, 3.568, -9.635], [1.544, 6.252, -9.62], [-1.552, 0.888, -7.79], [-3.11, 3.577, -7.768], [-0.005, 3.589, -7.778], [-6.204, 3.589, -7.749], [-1.56, 6.272, -7.72], [3.101, 3.579, -7.74], [1.552, 6.267, -7.725], [-1.553, 2.68, -7.198], [-0.001, 0.006, -7.177], [-3.113, 5.365, -7.164], [1.541, 2.692, -7.173], [3.116, 5.377, -7.173], [-0.004, 5.371, -7.161], [-4.657, 2.686, -7.166], [-4.658, 2.689, -5.263], [-3.109, 5.373, -5.262], [-1.553, 2.685, -5.28], [-0.002, 5.374, -5.26], [-0.002, 0.004, -5.269], [1.547, 2.69, -5.268], [3.112, 5.379, -5.267], [-6.212, 3.586, -4.686], [3.103, 3.585, -4.686], [-3.103, 3.581, -4.685], [-1.555, 6.277, -4.688], [-1.552, 0.898, -4.685], [-0.005, 3.582, -4.684], [1.554, 6.273, -4.686], [-6.212, 3.586, -2.781], [3.106, 3.586, -2.781], [-3.106, 3.586, -2.781], [-1.553, 6.276, -2.781], [-1.553, 0.897, -2.781], [0.0, 3.586, -2.781], [1.553, 6.276, -2.781], [-4.659, 2.69, -2.193], [-3.106, 5.38, -2.193], [-1.553, 2.69, -2.193], [0.0, 5.38, -2.193], [0.0, 0.0, -2.193], [1.553, 2.69, -2.193], [3.106, 5.38, -2.193], [-4.659, 2.69, -0.294], [-3.106, 5.38, -0.294], [-1.553, 2.69, -0.294], [0.0, 5.38, -0.294], [0.0, 0.0, -0.294], [1.553, 2.69, -0.294], [3.106, 5.38, -0.294], [-6.212, 3.586, 0.294], [3.106, 3.586, 0.294], [-3.106, 3.586, 0.294], [-1.553, 6.276, 0.294], [-1.553, 0.897, 0.294], [0.0, 3.586, 0.294], [1.553, 6.276, 0.294], [-6.212, 3.586, 2.193], [3.106, 3.586, 2.193], [-3.106, 3.586, 2.193], [-1.553, 6.276, 2.193], [-1.553, 0.897, 2.193], [0.0, 3.586, 2.193], [1.553, 6.276, 2.193], [-4.659, 2.69, 2.781], [-3.106, 5.38, 2.781], [-1.553, 2.69, 2.781], [0.0, 5.38, 2.781], [0.0, 0.0, 2.781], [1.553, 2.69, 2.781], [3.106, 5.38, 2.781], [-4.656, 2.69, 4.681], [-3.104, 5.381, 4.682], [-1.549, 2.69, 4.683], [0.004, 5.379, 4.682], [0.004, 0.001, 4.684], [1.557, 2.69, 4.685], [3.11, 5.38, 4.681], [-6.207, 3.586, 5.27], [3.11, 3.59, 5.272], [-3.103, 3.587, 5.265], [-1.549, 6.275, 5.266], [-1.55, 0.896, 5.271], [0.004, 3.587, 5.268], [1.559, 6.275, 5.268], [1.565, 6.276, 7.168], [-1.548, 0.896, 7.175], [-6.202, 3.586, 7.174], [0.008, 3.587, 7.171], [-1.545, 6.274, 7.164], [3.11, 3.592, 7.176], [-3.1, 3.584, 7.164], [1.56, 2.692, 7.753], [0.011, 5.385, 7.754], [6.219, 5.375, 7.748], [-4.646, 2.685, 7.758], [3.112, 5.385, 7.779], [-3.1, 5.377, 7.75], [-1.548, 2.692, 7.751], [1.553, 2.69, 9.665], [0.013, 5.371, 9.655], [-7.747, 2.682, 9.648], [3.124, 5.391, 9.695], [-4.647, 2.687, 9.663], [-3.104, 5.372, 9.645], [-1.536, 2.695, 9.655], [-6.198, 3.581, 10.174], [0.008, 3.592, 10.191], [3.116, 3.589, 10.216], [-1.55, 6.265, 10.211], [-3.096, 3.581, 10.231], [-1.522, 0.901, 10.221], [1.562, 6.278, 10.268], [3.056, 3.502, 12.132], [-3.071, 3.574, 12.183], [-1.626, 6.129, 12.136], [-1.148, 1.05, 12.117], [1.201, 6.327, 12.171], [-5.978, 3.66, 12.35], [-0.169, 3.586, 12.404], [-3.088, 7.292, 13.907], [-2.202, 2.159, 14.174], [0.41, 0.951, 14.526], [-2.552, 4.774, 14.513], [2.309, 2.904, 14.421], [-0.261, 6.329, 14.25], [-4.667, 2.934, 14.5], [2.271, 5.565, 14.553], [-0.094, 3.721, 14.916], [0.684, 5.324, 16.865], [-4.075, 4.424, 16.72], [-0.955, 0.952, 16.72], [1.132, 2.622, 17.02], [-3.543, 1.771, 16.814], [-1.997, 6.296, 16.774], [-6.149, 2.619, 16.796], [3.276, 4.449, 16.808], [-1.499, 3.651, 17.096], [1.965, 5.539, 19.218], [-2.772, 4.66, 19.26], [0.37, 1.037, 19.192], [2.431, 2.791, 19.389], [-2.27, 1.918, 19.295], [-0.726, 6.42, 19.258]]}}], "notes_on_the_results": {"notes": ["in cells 1 and 2 the thin contact has sheared, changed its structure or lost its order, as most atoms in its middle have left its crystal's sites, and the interface energy includes what that gained"]}, "run_times": ["structure search with the learned potential PET-MAD, 2 runs (169 to 216 atoms): 742 to 1,041 s each on 16 vCPUs (AMD EPYC).", "r²SCAN relaxation in our DFT code, 2 runs (169 to 216 atoms): 317 to 431 s each on 16 vCPUs (Intel Xeon).", "r²SCAN single point in our DFT code (216 atoms): 1,065 s on 16 vCPUs (AMD EPYC).", "r²SCAN single point in our DFT code (169 atoms): 219 s on 16 vCPUs (Intel Xeon)."]}